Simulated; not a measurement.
{"fragment": "Si3H8", "formula": "Si3H8", "covered_by": "Cl*, 10 in the cell, or 8.1 a nm²", "face": "tetragonal MoSi₂(112)", "about": "Part of a network of reactions for the thermal atomic layer deposition of MoSi2 on itself. The slab was cut from the crystal at rev-vdW-DF2's lattice (a = 3.215, c = 7.867 Å), and is 8.3 Å thick, with its lowest 57% of atoms held and Si outermost. In rev-vdW-DF2 it had the lowest surface energy of 19 endings of 9 low-index faces that aren't polar, each in its smallest cell, at chemical potentials midway between those of the film's equilibria with its two neighbouring solids. In rev-vdW-DF2's tests of this slab with Cl, CO and an adatom, a finer k-mesh than the energies' moved an energy of adsorption by up to 0.02 eV (1.8%), a wider cell (where the site was the same) by 0.03 eV (2.3%), and more held layers by 0.09 eV (7.4%), where the percentages are of those energies' mean size. Its outer atoms shift off their symmetric places, in patterns that lie within 0.02 eV a cell of one another. The film is taken to be this form of the crystal, though it may grow in another, or be amorphous.", "method": "Plane-wave PAW DFT in our DFT code. rev-vdW-DF2 made the structures and vibrations, from starts that learned potentials proposed, and r²SCAN+rVV10, optB88-vdW and RPBE are single points on those structures. optB88-vdW is close kin to rev-vdW-DF2, so their agreement shows little. RPBE has no dispersion, so it binds large fragments too weakly, to the slab and to each other. A star marks what is adsorbed. Energies are electronic, with no zero-point energy unless they say so. PET-MAD ran with D3 dispersion. The slab is Mo24Si60, with its lowest 48 atoms held, in a cell of 1.24 nm² by 27.5 Å, with a dipole correction. Its k-mesh is 2×2 shifted for structures and 3×3 for energies, which are extrapolated from a Gaussian smearing of 0.2 eV. Each energy had a search for lower electronic states. rev-vdW-DF2's also tested for a magnet, and the other methods have spin only where it found one. In a bond or a structure the slab's atoms are marked (s) and the layer's (l), and z is from the slab's highest atom under the layer alone. Atoms count as bonded within 1.22 times the sum of their covalent radii plus 0.1 Å, and hollows of different stacking aren't told apart. Wavenumbers are with the slab held still, so by the reduced mass the stretch of a bond to one of its atoms is too low, by up to about half where that atom is much the lighter. The layer is held still too, so the stretch of a heavy atom's bond to one of its light atoms can be several times too low. The layer's copies are spectators, and whatever the equation names is added to them. Every structure has that same count, which stay whole on the slab but are arranged anew, and its energy is taken against the layer alone, as its own search arranged it, which needn't be the lowest way. What is added can squeeze the spectators into the rest of a small cell, which can cost more than on a wide face at this coverage. Only a metal atom that is added, bare or in a complex, may bond to spectators, and not if one of its ligands is their like. Any other bond to one counts as another species, and so as another step. Whether such a layer would form, or last at a process's temperature, isn't tested here.", "the_layer_alone_in_rev-vdW-DF2": {"copies_by_their_bonds": {"Cl to 1 Si": 7, "Cl to 1 Mo and 1 Si": 3}, "it_rebuilds_the_face": "It moves atoms of the slab by up to about 1.3 Å."}, "known_errors": ["Against 9 binding energies of H, O and small molecules on Ru, Rh and Ir, derived from measurements, the mean absolute error was 0.33 eV (29% of the mean size) in rev-vdW-DF2, 0.49 (43%) in r²SCAN+rVV10, 0.33 (29%) in optB88-vdW and 0.29 (25%) in RPBE. In rev-vdW-DF2, all of them were too strong. RPBE's error is mostly that of NH₃ and two alkanes, which it binds too weakly or not at all. In rev-vdW-DF2, 7 differences between them of over 0.2 eV (0.61 on average) were 25% off, and 100% had the right sign. So rev-vdW-DF2 missed our pass mark (0.2 eV and 25%, with differences under 50% off and 85% right in sign). Trends between faces are barely tested. No measured case had a halogen, a precursor or a large ligand, or was on Mo or a compound.", "That check is of clean faces. Among spectators only two values were checked, water's binding among O on Ru and CO's barrier to burning among O on Rh (with 0.44 of a layer, against the measured 0.5), and the mean absolute error was 0.18 eV (20% of the mean size) in rev-vdW-DF2, 0.33 (37%) in r²SCAN+rVV10, 0.18 (21%) in optB88-vdW and 0.27 (30%) in RPBE. These are too few for a pass.", "A lower arrangement may exist. A fragment that is no step's reactant has seldom had such a start.", "Of 161 random states and tops on covered faces, a search twice as long from another seed found one lower by over 0.1 eV for 29 (18%), by 1.12 eV at most, and only a higher one for 25. It found one for 1 of the 2 that had none.", "In 14 random cases with no spin in the narrower cells, VASP's r²SCAN+rVV10 gave the saddles' heights over their two ends within 0.008 eV of this program's on average (1.0% of their mean size), and 0.04 eV at worst."], "search": "The learned potential PET-MAD relaxed 112 starts, and then 64 changes to the lowest. The starts brought the free molecule down onto the layer or into a hole in it, or took its poses from the clean face, so a lower form may lie behind a barrier. Some were set aside, as one of the slab's atoms left its site (2 starts); it broke up (1 start). Another learned potential relaxed the lowest again. DFT relaxed 4 of the proposed structures.", "reaction": "Si3H8(g) → Si3H8*", "its_energy_eV": {"covered": {"rev-vdW-DF2": -0.49, "r²SCAN+rVV10": -0.49, "optB88-vdW": -0.67, "RPBE": 0.48, "range": "1.15 eV, 216% of their mean size (0.18 eV without RPBE)", "signs": "differ, but only by RPBE's"}, "clean": {"rev-vdW-DF2": -0.55, "r²SCAN+rVV10": -0.53, "optB88-vdW": -0.64, "RPBE": 0.28}}, "rise_from_the_clean_face_eV": {"rev-vdW-DF2": 0.06, "r²SCAN+rVV10": 0.03, "optB88-vdW": -0.03, "RPBE": 0.21, "range": "0.24 eV, of values near zero (0.09 eV without RPBE)", "signs": "too near zero to tell"}, "in_rev-vdW-DF2": {"bonded": "it lies clear of the slab", "bonded_on_the_clean_face": "no bond to the slab", "bonds_to_the_slab_Å": "none, and the nearest contact is 3.06 Å", "own_bonds_Å": {"Si1–H2": 1.49, "Si1–H3": 1.5, "Si1–H4": 1.5, "Si1–Si5": 2.35, "Si5–H6": 1.5, "Si5–H7": 1.5, "Si5–Si8": 2.35, "Si8–H9": 1.49, "Si8–H10": 1.5, "Si8–H11": 1.49}, "bader_charge_e": 0.03, "bader_charges_e": {"Si1": 1.93, "Si5": 1.26, "Si8": 1.96}, "work_function_eV": {"the_layer_alone": 5.7, "with_it": 5.69}, "wavenumbers_cm-1": "33 42 47 62 82 89 133 194 226 315 362 420 450 455 554 581 686 694 836 857 891 906 911 916 917 2111 2121 2134 2138 2140 2150 2163 2174", "to_the_nearest_spectators_Å": ["Si1–Cl(l) 3.56", "Si1–Cl(l) 3.60", "H7–Cl(l) 3.72"], "structure_Å": "Si1 0.00 0.00 3.18; H2 1.10 0.93 3.57; H3 -1.31 0.59 3.58; H4 0.00 -0.13 1.69; Si5 0.23 -2.09 4.23; H6 0.22 -1.84 5.70; H7 -0.98 -2.90 3.90; Si8 2.17 -3.33 3.72; H9 3.38 -2.57 4.15; H10 2.13 -4.62 4.47; H11 2.28 -3.63 2.27; Cl(l) -0.75 2.97 1.38; Cl(l) 3.07 -0.63 1.41; Cl(l) -3.75 -3.35 1.45"}, "notes_on_the_results": {"doubts": ["Si3H8*, with the layer, moves an atom of the slab by about 1.36 Å, so it doesn't simply lie on the face as that was cut."]}, "run_times": ["a search for a fragment's layers with the learned potential PET-MAD (102 atoms): 1,778 s on 16 vCPUs (AMD EPYC).", "anneals by molecular dynamics, and relaxations with a learned potential, and not DFT (94 atoms): 93 s on one shared H100.", "relaxations with a learned potential, and not DFT, 2 runs (94 to 105 atoms): 1 s each on one shared H100.", "rev-vdW-DF2 relaxation of a slab in our DFT code, 8 runs (94 to 105 atoms): 45 to 310 s each on 16 vCPUs (AMD EPYC, Intel Xeon).", "rev-vdW-DF2 single point on a slab in our DFT code, with a search for lower electronic states, 4 runs (94 to 105 atoms): 84 to 540 s each on 16 vCPUs (AMD EPYC, Intel Xeon).", "a search for a fragment's poses with the learned potential PET-MAD (95 atoms): 628 s on 16 vCPUs (AMD EPYC).", "a search for a fragment's poses among spectators with the learned potential PET-MAD (105 atoms): 657 s on 16 vCPUs (AMD EPYC).", "r²SCAN+rVV10 single point on a slab in our DFT code, with a search for lower electronic states, 2 runs (94 to 105 atoms): 128 to 399 s each on 16 vCPUs (AMD EPYC, Intel Xeon).", "optB88-vdW single point on a slab in our DFT code, with a search for lower electronic states, 2 runs (94 to 105 atoms): 60 to 155 s each on 16 vCPUs (Intel Xeon).", "RPBE single point on a slab in our DFT code, with a search for lower electronic states, 2 runs (94 to 105 atoms): 41 to 88 s each on 16 vCPUs (AMD EPYC, Intel Xeon).", "rev-vdW-DF2 force constants of an adsorbate by finite differences in our DFT code, 2 runs (105 atoms): 418 to 603 s each on 16 vCPUs (AMD EPYC, Intel Xeon)."]}